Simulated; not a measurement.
{"formula": "CaEr2S4", "space_group": "Pnma", "property": "Bader charges", "method": {"name": "r²SCAN, with Bader's analysis of the density", "program": "our DFT code", "known_error": "In our tests on ten compounds of lanthanides with 4f in the core, our DFT code's charge on the lanthanide was 0.03 to 0.08 e higher than VASP's, and no other element's differed by more."}, "notes": ["Sites are numbered by element in the order of the structure's list, and are given only where an element's atoms differ by 0.05 e or more.", "A Bader charge is not an oxidation state: in a salt it's usually smaller, and in an alloy it also counts how the atoms share the space.", "Our own script averages the atoms' charges, and gives any maximum of the density on a bond between two like atoms of a non-metal or metalloid to those atoms.", "The remaining notes are on the crystal's structure and ground state.", "Er is calculated as trivalent, with its 4f electrons held in the core, so their moment and levels are left out. Its PAW file is pslibrary's, regenerated with an added f projector that was set by agreement with VASP.", "The gap in r²SCAN is typically 20 to 30% too narrow, by our tests."], "caution": "The crystal's structure or ground state is in some doubt; see the notes after the results.", "values": {"mean_charges_e": {"Ca": 1.55, "Er": 1.98, "S": -1.38}, "charges_of_unlike_sites_e": {"S1": -1.4, "S2": -1.38, "S3": -1.38, "S4": -1.35}, "mean_basin_volumes_Å3": {"Ca": 13.6, "Er": 14.8, "S": 29.7}}, "structure": {"cell": {"a": 12.871, "b": 3.861, "c": 13.034}, "sites": [["Ca", "4c", 0.1307, 0.25, 0.0828], ["Er", "4c", 0.3533, 0.25, 0.2975], ["Er", "4c", 0.3927, 0.25, 0.9168], ["S", "4c", 0.0301, 0.25, 0.8818], ["S", "4c", 0.2426, 0.25, 0.4739], ["S", "4c", 0.2825, 0.25, 0.7379], ["S", "4c", 0.4663, 0.25, 0.1177]], "relaxed_in": "r²SCAN", "starting_structure": "a calculated one from the Materials Project"}, "ground_state": {"method": "r²SCAN", "program": "our DFT code", "energy_above_hull_meV_per_atom": 0, "magnetic_order_without_4f_moments": "none"}, "notes_on_the_results": {"notes": ["The remaining notes are on the crystal's structure and ground state.", "Learned potentials relaxed some other structures of this formula and put them higher, and DFT didn't calculate them, so one may still be lower."]}, "run_times": {"this_property": ["Our DFT code, r²SCAN single point with Bader charges (28 atoms, 56 k-points): 21 s on 16 vCPUs (AMD EPYC)."]}}